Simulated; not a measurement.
{"formula": "MgBr2·2H2O", "space_group": "C2/m", "property": "lattice thermal conductivity", "of": {"temperature_K": 300}, "method": {"name": "the phonons' Boltzmann equation with three-phonon, four-phonon and isotope scattering, and wave-like tunnelling between branches, on forces from r²SCAN+rVV10", "program": "The DFT code, phono3py 4.13 and FourPhonon 1.3, with our own scripts for the force constants", "known_error": "In our tests near 300 K, some in PBEsol, crystals that were too anharmonic for this method or had imaginary modes came out at 0.3 to 4 times the measured value."}, "notes": ["The crystal is taken as perfectly ordered, and any mixing of its elements on one kind of site, as in a solid solution, would usually lower the conductivity, and greatly if their masses differ widely.", "Wavevectors q are in the reciprocal axes of the conventional cell.", "The remaining notes are on the crystal's structure and ground state.", "The gap in r²SCAN+rVV10 is typically 20 to 30% too narrow, by our tests."], "caution": "Some of these results are doubtful; see the notes after them.", "structure": {"cell": {"a": 7.631, "b": 8.664, "c": 3.847, "beta": 98.45}, "sites": [["Mg", "2a", 0, 0, 0], ["O", "4g", 0, 0.2323, 0], ["H", "8j", 0.0793, 0.2993, 0.154], ["Br", "4i", 0.2496, 0, 0.556]], "relaxed_in": "r²SCAN+rVV10", "starting_structure": "a calculated one, made by putting other elements into a structure from the Materials Project or the Crystallography Open Database and relaxing it with the learned potential PET-OMat"}, "values": {"conductivity_W_per_m_K": null}, "ground_state": {"method": "r²SCAN+rVV10", "program": "dft", "energy_above_hull_meV_per_atom": 0, "magnetic_order": "none"}, "notes_on_the_results": {"notes": ["The conductivity isn't settled, since the calculation gives its phonons a mean width of 46.4% of their frequencies, counting none as over 100%, which is too wide for the method, whose limit is 8%. That width may be the method's error, since the crystal has stiff bonds, with phonons up to 3633 cm⁻¹, and where such bonds swing, as in a molecular ion, this method can overstate four-phonon scattering. Without four-phonon scattering, whose calculated rates are unsure once they are so high, the mean width would be 4.4%. The fitted force constants give no imaginary phonon.", "Much of the heat would pass by tunnelling between modes, which this method overestimates in a crystal of weakly bound layers, chains or molecules. The solution itself came to 1.91 W/(m K), as a mean over directions. That and the figures below may be far off, and count as no values. In our tests, crystals that were too anharmonic mostly came out at 0.4 to 0.9 times their measured conductivities, but CuI at 4 times. The force constants were fitted to the forces in 158 randomly displaced supercells, with Born charges found by perturbation theory with r²SCAN.", "By direction, the solution came to 1.63 W/(m K) along a, 1.92 along b and 1.75 along c, and its principal values are 0.41, 1.92 and 3.41. The lowest lies 40° from a. The lowest isn't settled, since much of it is tunnelling between modes, which this method overestimates across weakly bound layers or chains. The middle principal value, 1.92, may be too high, since 87% of it is tunnelling between modes, which this method overestimates across weakly bound chains or molecules.", "The heat capacity is 1.96 MJ/(m³ K). In displacements as large as classical thermal motion's, the cubic forces are 23% of the harmonic ones. The strongest bonds set that figure, which says little of a loosely held atom. Over all the modes, most of which carry little heat, the phonons' widths are on average 46.4% of their frequencies, and would be 4.4% without four-phonon scattering. Four-phonon collisions make 69% of the scattering of those that carry the heat.", "Half of the heat is carried by phonons below 49 cm⁻¹, and nine tenths below 124, in a spectrum that reaches 3633 and whose widest gap runs from 1643 to 3526. Half is carried by free paths of over 2.4 nm, in modes that hold 1.6% of the heat capacity. Half is carried by phonons that are faster than 2.2 km/s, and half by those that live longer than 1.1 ps. These medians follow whichever modes still carry the heat, so more scattering can raise them.", "By frequency, in steps of 20 cm⁻¹ from zero, the shares of the heat are 12, 28, 20, 19, 9, 1, 2, 2 and 2%, with 4% above 180. By branch, counted from the lowest at each wavevector, the first 6 carry 11, 41, 15, 20, 3 and 2%, and the other 21 together 8%.", "These are the 8 modes with the largest shares of the heat on this mesh of 1,274 wavevectors, each with its number of equivalent wavevectors, its frequency, speed and lifetime, and their joint share: branch 2 at q = (0, 0, 1/13), ×2, 14 cm⁻¹, 2.3 km/s, 32 ps, 5.7%; branch 2 at q = (0, 1/7, 1/13), ×4, 20 cm⁻¹, 2.4 km/s, 11 ps, 3.2%; branch 2 at q = (1/7, 0, −1/13), ×2, 17 cm⁻¹, 2.0 km/s, 19 ps, 2.1%; branch 2 at q = (1/7, 1/7, −1/13), ×4, 23 cm⁻¹, 3.0 km/s, 4.2 ps, 1.8%; branch 2 at q = (1/7, 1/7, 1/13), ×4, 24 cm⁻¹, 2.6 km/s, 5.2 ps, 1.5%; branch 3 at q = (1/7, 0, 0), ×2, 23 cm⁻¹, 3.7 km/s, 3.1 ps, 1.3%; branch 3 at q = (0, 1/7, 0), ×2, 22 cm⁻¹, 3.9 km/s, 2.8 ps, 1.1%; branch 3 at q = (0, 0, 1/13), ×2, 28 cm⁻¹, 4.2 km/s, 1.8 ps, 1.0%. The modes nearest Γ also stand for the longer waves that the mesh misses, so their shares, and those of the lowest frequencies, depend on the mesh. The four-phonon rates are sampled at random, so the lifetime and share of a mode that is scattered mostly that way can be far off.", "It would be 94% higher without four-phonon scattering, the same with one isotope of each element, and the same by relaxation times, which treat every collision as resisting the flow. Tunnelling between modes gives 83% of it, or 1.6 W/(m K), which is left out of the shares of the heat above. In grains of 100 nm, whose walls scatter every phonon, it is 1.89 W/(m K), or 99% as much. That includes 1.6 W/(m K) of tunnelling, which was calculated again with the walls' scattering added to the modes' widths. Of the heat in those grains, tunnelling aside, half is carried below 52 cm⁻¹ and nine tenths below 127, and the lowest three branches carry 64%. Tunnelling isn't calculated again for the mean values without four-phonon scattering and with one isotope of each element, but is held at 1.6 W/(m K).", "By the fitted force constants, the lowest optical mode at Γ is 32 cm⁻¹, with 73% of its kinetic energy on Br and 25% on O; and the lowest mode of the waves that double the cell, at q = (1/2, 1/2, 0), is 31 cm⁻¹, with 75% of its kinetic energy on Br, 12% on Mg and 11% on O. Under 40 cm⁻¹ the fit can be off by tens of cm⁻¹, and can hide a weak instability. A mode can be low because its atoms are heavy, so these shares needn't show which atom is held most loosely.", "At 300 K its phonons are strongly damped. Heat then also shifts their frequencies, which is left out, and can change the value by a third or more. The widths and the four-phonon share may be too high, and the conductivity too low, since the crystal has stiff bonds, with phonons up to 3633 cm⁻¹, and where such bonds swing, as in a molecular ion, this method can overstate four-phonon scattering. Hydrogen's zero-point motion is large, and its effect on the force constants is left out. In our test, r²SCAN gave LiH 1.5 times its measured conductivity, and NaH 3 times a pressed pellet's.", "A separate calculation of its harmonic spectrum, by frozen waves, found no imaginary mode at its own wavevectors."]}, "run_times": {"this_property": ["Drawing of randomly displaced supercells: 1 s on 4 vCPUs (AMD EPYC).", "r²SCAN+rVV10 single point, 106 runs: from 4 s (27 atoms, 2×2×2 k-mesh) to 24 s (45 atoms, 6 k-points) on 4 vCPUs, summing to 13 min.", "r²SCAN+rVV10 single point, 56 runs: from 3 s (45 atoms, 2×2×2 k-mesh) to 14 s (45 atoms, 8 k-points) on 16 vCPUs, summing to 6.8 min.", "r²SCAN DFPT permittivity and Born charges with their ground state (9 atoms, 72 k-points, further k-points of its own for the field's response): 8 s on 16 vCPUs (Intel Xeon).", "phono3py and FourPhonon, phonon Boltzmann transport with three-phonon scattering and randomly sampled four-phonon processes, after a fit of force constants to given forces (9 atoms, 1,274 three-phonon q-points): 5.3 min on 16 vCPUs (Intel Xeon).", "Together these used 4.1 vCPU-hours."]}}